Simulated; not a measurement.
{"formula": "Y3IrGa3Sn2", "space_group": "P-62m", "property": "relaxed structure and formation energy", "method": {"name": "r²SCAN", "program": "dft", "known_error": "On alloys and other crystals with few anions or none in our tests, it missed measured formation enthalpies by 0.05 eV per atom and volumes by 1.5% on average. Its competing phases and elements may have used any of our builds. Put on one zero, their energies agreed within 0.13 meV per atom in nine of ten, but about one magnetic run in fifty ended in another state."}, "notes": ["A learned potential took the relaxation's first steps, and DFT finished it. No distortion of lower symmetry was looked for, except any that an order of spins or orbitals brings, so the crystal may be unstable against one.", "The values with spin–orbit coupling rest on a further run, with no atom moved. All the others leave it out.", "The hull is built from a list of measured and predicted phases of these elements, in the same method. Most of those were relaxed by a learned potential and then loosely by DFT, which in a few left the potential's cell as it was.", "In our tests the cohesive energies of 22 transition metals missed by 0.4 eV per atom on average, and a compound carries its elements' errors in proportion.", "The states at the Fermi level are averaged over about 0.1 eV.", "Our list of phases has no other structure of this formula, so none was compared.", "r²SCAN puts grey tin, the reference for Sn, about 0.1 eV per atom too far below white tin, the metal (against the real difference in Mehl et al., arXiv:2010.07168). So a metal's formation energy can be about 0.1 eV too high for each Sn atom, as our fit to measured intermetallics also finds, with a wide scatter. That changes its energy above the hull only where elemental Sn is a competing phase."], "values": {"formation_energy_eV_per_atom": -0.786, "energy_above_hull_meV_per_atom": 27, "cohesive_energy_eV_per_atom": 4.62, "band_gap_eV": 0.0, "states_at_fermi_level_per_eV_per_atom": 0.22, "unenhanced_sommerfeld_coefficient_mJ_per_K2_per_mol_of_atoms": 0.53, "density_g_per_cm3": 7.67, "volume_Å3_per_atom": 21.79, "magnetic_order": "none", "formation_energy_with_spin_orbit_eV_per_atom": -0.785, "band_gap_with_spin_orbit_eV": 0.0, "states_at_fermi_level_with_spin_orbit_per_eV_per_atom": 0.23, "dimensions_of_bonding": 3, "is_polar": false, "nearest_neighbours_Å": {"Ir–Ga": 2.68, "Y–Ir": 2.84, "Ga–Sn": 2.92}, "neighbours": {"Y": "1 Ir at 2.84 Å, 4 Sn at 3.10 Å and 6 Ga (4 at 3.27 and 2 at 3.55 Å)", "Ir": "6 Ga at 2.68 Å and 3 Y at 2.84 Å", "Ga": "2 Ir at 2.68 Å, 2 Ga at 2.77 Å, 2 Sn at 2.92 Å and 6 Y (4 at 3.27 and 2 at 3.55 Å)", "Sn": "3 Ga at 2.92 Å and 6 Y at 3.10 Å"}, "shortest_distances_of_other_pairs_Å": {"Y–Y": 3.88}, "lowest_mixture_of_other_formulas": [{"formula": "YSn", "space_group": "Cmcm", "share_of_atoms": 0.444, "formation_energy_eV_per_atom": -0.853, "structure_is_by_analogy": true}, {"formula": "Y2Ir3Ga9", "space_group": "Cmcm", "share_of_atoms": 0.259, "formation_energy_eV_per_atom": -0.739, "structure_is_from": "the Materials Project"}, {"formula": "Y2Ir3Ga5", "space_group": "Ibam", "share_of_atoms": 0.185, "formation_energy_eV_per_atom": -0.843, "structure_is_from": "Alexandria"}, {"formula": "YGa2", "space_group": "P6/mmm", "share_of_atoms": 0.111, "formation_energy_eV_per_atom": -0.773, "structure_is_from": "the Materials Project"}], "energy_above_that_mixture_meV_per_atom": 27}, "structure": {"cell": {"a": 7.254, "c": 4.303}, "sites": [["Y", "3f", 0.3911, 0, 0], ["Ir", "1a", 0, 0, 0], ["Ga", "3g", 0.7796, 0, 0.5], ["Sn", "2d", "1/3", "2/3", 0.5]], "relaxed_in": "r²SCAN", "before_relaxation": {"source": "a calculated one from the Alexandria database", "space_group": "P-62m", "cell": {"a": 7.3, "c": 4.315}, "sites": [["Y", "3f", 0.3913, 0, 0], ["Ir", "1a", 0, 0, 0], ["Ga", "3g", 0.7775, 0, 0.5], ["Sn", "2d", "1/3", "2/3", 0.5]]}}, "notes_on_the_results": {"notes": ["The formation energy is relative to hcp Y (ferromagnetic in r²SCAN, unlike the real metal; the moments lower that metal by about 40 meV per Y atom), fcc Ir, α-Ga and grey Sn.", "No lower state came from starting with parallel spins."]}, "run_times": {"relaxation_and_ground_state": ["The learned potential PET-MAD, first guess at the structure, which DFT may not use (9 atoms): 12 s on 4 vCPUs (AMD EPYC).", "r²SCAN single point, 5 runs (9 atoms): from 11 s (200 k-points, light settings) to 27 s (96 k-points, spin-polarised) on 4 vCPUs (AMD EPYC), summing to 94 s.", "r²SCAN relaxation (9 atoms, 225 k-points, 4 steps): 16 s on 4 vCPUs (AMD EPYC).", "r²SCAN single point with band energies (9 atoms, 324 k-points, bands at 116 k-points): 11 s on 16 vCPUs (AMD EPYC).", "r²SCAN single point with density of states (9 atoms, 112 k-points, 896-point k-mesh for the density of states): 19 s on 4 vCPUs (AMD EPYC).", "r²SCAN+SOC single point with density of states (9 atoms, 112 k-points, 896-point k-mesh for the density of states): 20 s on 16 vCPUs (AMD EPYC).", "Together these used 18 vCPU-minutes."]}}